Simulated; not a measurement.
{"formula": "BaHfS3", "space_group": "Pnma", "property": "Bader charges", "method": {"name": "r²SCAN, with Bader's analysis of the density", "program": "our DFT code", "known_error": "In our tests on over 100 crystals, our DFT code's and VASP's mean charges of an element differed by 0.01 e in the median, and by about 0.3 e at most, in perchlorates, where our DFT code's match a calculation with all the electrons."}, "notes": ["A Bader charge is not an oxidation state: in a salt it's usually smaller, and in an alloy it also counts how the atoms share the space.", "Our own script averages the atoms' charges, and gives any maximum of the density on a bond between two like atoms of a non-metal or metalloid to those atoms.", "The values leave out spin–orbit coupling.", "The remaining notes are on the crystal's structure and ground state.", "The gap in r²SCAN is typically 20 to 30% too narrow, by our tests.", "With spin–orbit coupling a gap in r²SCAN is usually too narrow, so it needn't be nearer the real one than the gap without."], "caution": "The crystal's structure or ground state is in some doubt; see the notes after the results.", "structure": {"cell": {"a": 7.059, "b": 9.96, "c": 7.012}, "sites": [["Ba", "4c", 0.0412, 0.25, 0.4917], ["Hf", "4a", 0, 0, 0], ["S", "4c", 0.4961, 0.25, 0.5591], ["S", "8d", 0.2144, 0.5308, 0.7147]], "relaxed_in": "r²SCAN", "starting_structure": "a calculated one from the Materials Project"}, "values": {"mean_charges_e": {"Ba": 1.54, "Hf": 2.27, "S": -1.27}, "mean_basin_volumes_Å3": {"Ba": 26.2, "Hf": 12.2, "S": 28.3}}, "ground_state": {"method": "r²SCAN", "program": "our DFT code", "energy_above_hull_meV_per_atom": 0, "magnetic_order": "none"}, "notes_on_the_results": {"notes": ["The remaining notes are on the crystal's structure and ground state.", "Learned potentials relaxed some other structures of this formula and put them higher, and DFT didn't calculate them, so one may still be lower."]}, "run_times": {"this_property": ["Our DFT code, r²SCAN single point with Bader charges (20 atoms, 90 k-points): 69 s on 4 vCPUs (Intel Xeon)."]}}